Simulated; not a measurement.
{"subject": "Diffusion of Cu in place of Si, with one Si vacancy, along the (103)[010] symmetric tilt boundary of MoSi2 (C11b)", "series": ["Vacancies, alone or with a guest, diffusing along the (103)[010] symmetric tilt boundary of MoSi2 (C11b), in which the moving element changes", "Diffusion of Cu in place of Si, with one Si vacancy, along grain boundaries of MoSi2 (C11b), in which the boundary changes"], "method": "Plane-wave PAW r²SCAN, at a cutoff of 450 eV, with no spin–orbit coupling, zero-point energy, tunnelling or entropy. The periodic cell has 180 sites and one defect, 10.1 Å from its images. Its size is fixed, as are the atoms at its second boundary, 12.1 Å away. The perfect crystal's cell has 81 sites, and meshes that are about as dense. The perfect crystal's lowest form was also relaxed in r²SCAN in a cell of 432 sites. That changes its lowest energy by -0.67 eV in r²SCAN, -0.64 eV in PBEsol and -0.63 eV in RPBE, and the segregation energies count from there. The perfect crystal's barriers are still the smaller cell's. A learned potential proposed the defect's forms and the hops between them, some of several atoms at once, within about 4.5 Å of the boundary. An optimiser of ours then relaxed on r²SCAN's forces the forms that might be lowest, and the forms and saddles of the lowest routes, aiming at 0.03 eV/Å, on 4 k-points and with a Gaussian smearing of 0.25 eV. Those runs had no spin. It passed by those of the host's hops that the potential, corrected by the case's DFT results, put about 0.3 eV or more under their route's top. Hops in which atoms pass from site to site in a ring round the cell, or that take an antisite about half its width from the rest of the defect, were left out. Each relaxed hop was traced from end to end, in steps that move no atom by more than about 1 Å, so a short one may have no points but its ends and its top. No frequencies were calculated. Each energy is a single point on 24 k-points, with a search for lower electronic states, extrapolated from a smearing of 0.15 eV. There the program solves a few k-points and interpolates to the rest, and the search's trials take a coarser mesh. The other methods are such single points on r²SCAN's deciding structures, on 24 k-points, scaled to their own volume of MoSi2: PBEsol (360 eV, lengths × 0.9978) and RPBE (360 eV, lengths × 1.0101). Lengths, charges and moments are r²SCAN's. A route is a chain of hops that carries Cu on without end, at least partly along the named direction, and its migration barrier is its highest point over that defect's lowest form. A guest and its vacancy or extra atom travel together, within about half the cell's width, so routes on which they part are left out. Of the host's atoms only Si was sent from site to site, so forms and routes with antisites weren't sought, though any that turned up count. They could raise or lower the barrier. Each migration barrier counts from the lowest state in its own cell, so where the boundary binds the mover it can have a higher one than the crystal and still carry more.", "known_errors": "In random cases without a gap, a second search, twice as hard and on another potential, changed the easiest direction's value by 0.03 eV on average (2% of the mean value), and by over 0.1 eV in 4 of 32, and the other direction's by 0.02 eV on average (1% of the mean value), and by over 0.1 eV in 3 of 32. In tests, mostly of metals' grain boundaries, a new search in a cell of about twice the area changed the easiest direction's value by 0.15 eV on average (8% of the mean value), and by over 0.1 eV in 7 of 12, and the other direction's by 0.13 eV on average (6% of the mean value), and by over 0.1 eV in 3 of 11. One ordered boundary or interface at 0 K isn't a real one, which is more disordered and has many routes. In MoSi2 and WSi2 a defect's energy can converge slowly with the cell's size. So a weak binding's sign may differ at a lower coverage. ", "lab_check": "Too few measurements could be compared to pass or fail our migration barriers in conducting compounds. The mean error of r²SCAN was 1.56 eV for 3 loosely measured activation energies of guests in films of TiN (205% of their size, with all of ours too high). Such measurements disagree widely, and a film may have open gaps between its grains.", "clean_boundary": {"method": "r²SCAN", "crystal": "C11b", "disorientation_deg": 78.4, "energy_J_m2": 0.788, "excess_volume_A": -0.0, "work_of_separation_J_m2": 4.03, "roomiest_hole_radius_A": 1.75, "roomiest_hole_radius_in_the_bulk_A": 1.73, "repeat_in_coincidence_cells": 1, "found_by": "A search of 3,470 trials on interatomic potentials, ranked by the learned PET-MAD, varied the grains' slide, the boundary's number of atoms and its repeat, at the crystal's composition. r²SCAN relaxed the lowest candidates, and this is the lowest of those that ended soundly, or the simplest that ties with it."}, "in_the_perfect_crystal": [{"defect": "Cu in place of Si, with one Si vacancy", "searched": {"PET-MAD": {"starts": 42, "forms": 12, "paths": 11}, "r²SCAN": {"forms": 7, "paths": 2}}, "forms": [{"form": "A", "Cu": {"neighbours_A": {"Si": [2.45, 2.45, 2.53, 2.58, 3.15, 3.15, 3.18, 3.18], "Mo": [2.65, 2.68, 2.7, 2.7, 2.73]}, "next_atom_beyond_those_A": 4.11, "Voronoi_volume_A3": 14.7, "from_the_nearest_Si_site_A": 0.09, "Bader_charge_e": -0.15}, "emptiest_Si_site_before_it_was_emptied": {"neighbours_A": {"Si": [2.58, 2.63, 2.63, 2.63, 2.63, 3.2, 3.2, 3.2, 3.2], "Mo": [2.6, 2.6, 2.6, 2.6, 2.62]}, "next_atom_beyond_those_A": 4.11, "Voronoi_volume_A3": 13.4}, "nearest_atom_to_that_site_now_A": 2.48, "Cu_to_that_A": 2.56, "over_the_lowest_form_eV": {"r²SCAN": 0.0}}, {"form": "B", "Cu": {"neighbours_A": {"Si": [2.52, 2.52, 2.52, 2.52, 2.54, 3.17, 3.17, 3.18, 3.18], "Mo": [2.65, 2.69, 2.69, 2.69, 2.69]}, "next_atom_beyond_those_A": 4.07, "Voronoi_volume_A3": 13.2, "from_the_nearest_Si_site_A": 0.06, "Bader_charge_e": -0.18}, "emptiest_Si_site_before_it_was_emptied": {"neighbours_A": {"Si": [2.58, 2.63, 2.63, 2.63, 2.63, 3.2, 3.2, 3.2, 3.2], "Mo": [2.6, 2.6, 2.6, 2.6, 2.62]}, "next_atom_beyond_those_A": 4.11, "Voronoi_volume_A3": 13.4}, "nearest_atom_to_that_site_now_A": 2.48, "Cu_to_that_A": 6.36, "over_the_lowest_form_eV": {"r²SCAN": 0.13}}, {"form": "C", "Cu": {"neighbours_A": {"Si": [2.52, 2.52, 2.52, 2.52, 2.53, 3.16, 3.17, 3.17, 3.17], "Mo": [2.65, 2.69, 2.69, 2.69, 2.69]}, "next_atom_beyond_those_A": 4.07, "Voronoi_volume_A3": 13.1, "from_the_nearest_Si_site_A": 0.05, "Bader_charge_e": -0.18}, "emptiest_Si_site_before_it_was_emptied": {"neighbours_A": {"Si": [2.58, 2.63, 2.63, 2.63, 2.63, 3.2, 3.2, 3.2, 3.2], "Mo": [2.6, 2.6, 2.6, 2.6, 2.62]}, "next_atom_beyond_those_A": 4.11, "Voronoi_volume_A3": 13.4}, "nearest_atom_to_that_site_now_A": 2.46, "Cu_to_that_A": 6.1, "over_the_lowest_form_eV": {"r²SCAN": 0.16}}, {"form": "D", "Cu": {"neighbours_A": {"Si": [2.47, 2.48, 2.5, 2.56, 2.56], "Mo": [2.66, 2.66, 2.67, 2.73, 2.73]}, "next_atom_beyond_those_A": 3.17, "Voronoi_volume_A3": 13.3, "from_the_nearest_Si_site_A": 0.09, "Bader_charge_e": -0.21}, "emptiest_Si_site_before_it_was_emptied": {"neighbours_A": {"Si": [2.58, 2.63, 2.63, 2.63, 2.63, 3.2, 3.2, 3.2, 3.2], "Mo": [2.6, 2.6, 2.6, 2.6, 2.62]}, "next_atom_beyond_those_A": 4.11, "Voronoi_volume_A3": 13.4}, "nearest_atom_to_that_site_now_A": 2.47, "Cu_to_that_A": 3.12, "over_the_lowest_form_eV": {"r²SCAN": 0.32}}], "main_hops": [{"hop": 1, "between_forms": ["A", "A"], "atoms_that_move_A": [["Cu", 2.5]], "Cu_at_the_top": {"neighbours_A": {"Mo": [2.46, 2.46], "Si": [2.53, 2.53, 2.53, 2.53]}, "next_atom_beyond_those_A": 3.19, "Voronoi_volume_A3": 16.3, "Bader_charge_e": -0.02}, "top_over_its_two_ends_eV": {"r²SCAN": [0.34, 0.34]}, "top_over_the_lowest_form_eV": {"r²SCAN": 0.34}}, {"hop": 2, "between_forms": ["D", "A"], "atoms_that_move_A": [["Si", 2.52]], "Si_at_the_top": {"neighbours_A": {"Cu": [2.33], "Mo": [2.39, 2.4], "Si": [2.42]}, "next_atom_beyond_those_A": 2.8, "Voronoi_volume_A3": 16.4, "Bader_charge_e": 0.05}, "top_over_its_two_ends_eV": {"r²SCAN": [0.27, 0.59]}, "top_over_the_lowest_form_eV": {"r²SCAN": 0.59}}], "lowest_route_in_any_direction": {"hops_in_a_repeat": 10, "repeat_A": 4.53, "highest_hop": 2}}], "at_the_boundary": [{"defect": "Cu in place of Si, with one Si vacancy", "searched": {"PET-MAD": {"starts": 174, "forms": 151, "paths": 246}, "r²SCAN": {"forms": 17, "paths": 13, "further_tops_looked_at": 9}}, "forms": [{"form": "A", "Cu": {"height_A": 0.0, "neighbours_A": {"Si": [2.56, 2.57, 2.59, 2.6, 3.12, 3.12, 3.18, 3.23], "Mo": [2.6, 2.61, 2.61, 2.62, 2.68, 2.7]}, "next_atom_beyond_those_A": 4.05, "Voronoi_volume_A3": 13.3, "from_the_nearest_Si_site_A": 0.14, "Bader_charge_e": -0.17}, "emptiest_Si_site_before_it_was_emptied": {"height_A": 0.0, "neighbours_A": {"Si": [2.57, 2.57, 2.69, 2.69, 3.2, 3.2, 3.24, 3.24], "Mo": [2.57, 2.57, 2.58, 2.58, 2.66, 2.66]}, "next_atom_beyond_those_A": 4.03, "Voronoi_volume_A3": 13.4}, "nearest_atom_to_that_site_now_A": 2.44, "Cu_to_that_A": 6.26, "over_the_lowest_form_eV": {"r²SCAN": 0.0}}, {"form": "B", "Cu": {"height_A": 0.0, "neighbours_A": {"Si": [2.46, 2.47, 2.56, 2.57, 2.57, 2.79], "Mo": [2.63, 2.66, 2.66, 2.69]}, "next_atom_beyond_those_A": 3.12, "Voronoi_volume_A3": 13.2, "from_the_nearest_Si_site_A": 0.09, "Bader_charge_e": -0.17}, "emptiest_Si_site_before_it_was_emptied": {"height_A": 0.0, "neighbours_A": {"Mo": [2.58, 2.58, 2.64, 2.64], "Si": [2.58, 2.58, 2.63, 2.63, 2.69, 2.69, 3.17, 3.17, 3.2, 3.2]}, "next_atom_beyond_those_A": 4.03, "Voronoi_volume_A3": 13.5}, "nearest_atom_to_that_site_now_A": 2.47, "Cu_to_that_A": 3.12, "over_the_lowest_form_eV": {"r²SCAN": 0.79}}, {"form": "C", "Cu": {"height_A": 0.17, "neighbours_A": {"Si": [2.52, 2.55, 2.56, 2.77, 2.79, 2.88, 2.88], "Mo": [2.59, 2.61, 2.76, 2.78]}, "next_atom_beyond_those_A": 3.24, "Voronoi_volume_A3": 14.9, "from_the_nearest_Si_site_A": 0.28, "Bader_charge_e": -0.08}, "emptiest_Si_site_before_it_was_emptied": {"height_A": 2.02, "neighbours_A": {"Si": [2.58, 2.59, 2.62, 2.63, 2.63, 3.2, 3.2, 3.2, 3.24], "Mo": [2.59, 2.61, 2.61, 2.61, 2.63]}, "next_atom_beyond_those_A": 4.04, "Voronoi_volume_A3": 13.3}, "nearest_atom_to_that_site_now_A": 2.31, "Cu_to_that_A": 2.31, "over_the_lowest_form_eV": {"r²SCAN": 1.47}}, {"form": "D", "Cu": {"height_A": 2.02, "neighbours_A": {"Si": [2.49, 2.5, 2.55, 2.55, 3.06, 3.13, 3.18, 3.18], "Mo": [2.66, 2.66, 2.68, 2.68, 2.72]}, "next_atom_beyond_those_A": 3.95, "Voronoi_volume_A3": 14.3, "from_the_nearest_Si_site_A": 0.07, "Bader_charge_e": -0.29}, "emptiest_Si_site_before_it_was_emptied": {"height_A": 0.0, "neighbours_A": {"Si": [2.57, 2.57, 2.69, 2.69, 3.2, 3.2, 3.24, 3.24], "Mo": [2.57, 2.57, 2.58, 2.58, 2.66, 2.66]}, "next_atom_beyond_those_A": 4.03, "Voronoi_volume_A3": 13.4}, "nearest_atom_to_that_site_now_A": 2.44, "Cu_to_that_A": 2.53, "over_the_lowest_form_eV": {"r²SCAN": 1.48}}, {"form": "E", "Cu": {"height_A": 0.02, "neighbours_A": {"Si": [2.48, 2.49, 2.55, 2.56, 2.72, 2.72, 3.07, 3.17, 3.17], "Mo": [2.64, 2.64, 2.68, 2.68]}, "next_atom_beyond_those_A": 3.84, "Voronoi_volume_A3": 13.4, "from_the_nearest_Si_site_A": 0.11, "Bader_charge_e": -0.17}, "emptiest_Si_site_before_it_was_emptied": {"height_A": 2.02, "neighbours_A": {"Si": [2.57, 2.62, 2.62, 2.62, 2.63, 3.17, 3.19, 3.2, 3.2], "Mo": [2.59, 2.59, 2.62, 2.63, 2.63]}, "next_atom_beyond_those_A": 4.04, "Voronoi_volume_A3": 13.3}, "nearest_atom_to_that_site_now_A": 2.37, "Cu_to_that_A": 3.08, "over_the_lowest_form_eV": {"r²SCAN": 1.76}}, {"form": "F", "Cu": {"height_A": 0.06, "neighbours_A": {"Si": [2.55, 2.67, 2.67, 3.14, 3.21, 3.21, 3.21], "Mo": [2.6, 2.6, 2.64, 2.64, 2.67, 2.68]}, "next_atom_beyond_those_A": 3.93, "Voronoi_volume_A3": 15.0, "from_the_nearest_Si_site_A": 0.08, "Bader_charge_e": -0.3}, "emptiest_Si_site_before_it_was_emptied": {"height_A": 2.02, "neighbours_A": {"Si": [2.57, 2.62, 2.62, 2.62, 2.63, 3.17, 3.19, 3.2, 3.2], "Mo": [2.59, 2.59, 2.62, 2.63, 2.63]}, "next_atom_beyond_those_A": 4.04, "Voronoi_volume_A3": 13.3}, "nearest_atom_to_that_site_now_A": 2.44, "Cu_to_that_A": 2.55, "over_the_lowest_form_eV": {"r²SCAN": 1.93}}], "main_hops": [{"hop": 1, "between_forms": ["B", "B"], "atoms_that_move_A": [["Cu", 3.03]], "Cu_at_the_top": {"height_A": 0.0, "neighbours_A": {"Si": [2.09, 2.21, 2.21]}, "next_atom_beyond_those_A": 2.54, "Voronoi_volume_A3": 15.9, "Bader_charge_e": -0.61}, "top_over_its_two_ends_eV": {"r²SCAN": [0.52, 0.52]}, "top_over_the_lowest_form_eV": {"r²SCAN": 1.31}}, {"hop": 2, "between_forms": ["E", "one that isn't listed"], "atoms_that_move_A": [["Si", 2.23]], "Si_at_the_top": {"height_A": 1.93, "neighbours_A": {"Mo": [2.37, 2.4], "Cu": [2.37], "Si": [2.52, 2.67, 2.76]}, "next_atom_beyond_those_A": 2.99, "Voronoi_volume_A3": 16.2, "Bader_charge_e": 0.08}, "top_over_the_lowest_form_eV": {"r²SCAN": 1.95}}, {"hop": 3, "between_forms": ["C", "E"], "atoms_that_move_A": [["Si", 2.23]], "Si_at_the_top": {"height_A": 1.92, "neighbours_A": {"Cu": [2.37], "Mo": [2.38, 2.41], "Si": [2.51, 2.68, 2.77]}, "next_atom_beyond_those_A": 2.97, "Voronoi_volume_A3": 16.2, "Bader_charge_e": 0.08}, "top_over_its_two_ends_eV": {"r²SCAN": [0.48, 0.2]}, "top_over_the_lowest_form_eV": {"r²SCAN": 1.95}}, {"hop": 4, "between_forms": ["D", "F"], "atoms_that_move_A": [["Cu", 2.51]], "Cu_at_the_top": {"height_A": 0.96, "neighbours_A": {"Mo": [2.41, 2.41, 2.42, 2.42]}, "next_atom_beyond_those_A": 3.0, "Voronoi_volume_A3": 17.4, "Bader_charge_e": -0.27}, "top_over_its_two_ends_eV": {"r²SCAN": [1.74, 1.29]}, "top_over_the_lowest_form_eV": {"r²SCAN": 3.22}}], "lowest_route_along_[010]": {"hops_in_a_repeat": 5, "repeat_A": {"[010]": 3.2, "[-301]": 0.0}, "highest_hop": 3, "migration_barrier_eV": {"r²SCAN": 1.95, "PBEsol": 1.74, "RPBE": 1.69}}, "lowest_route_along_[-301]": {"hops_in_a_repeat": 13, "repeat_A": {"[010]": 1.6, "[-301]": 6.19}, "highest_hop": 4, "migration_barrier_eV": {"r²SCAN": 3.22, "PBEsol": 3.04, "RPBE": 2.88}}}], "result": {"along [010]": {"migration_barrier_eV": {"r²SCAN": 1.95, "PBEsol": 1.74, "RPBE": 1.69}}, "along [-301]": {"migration_barrier_eV": {"r²SCAN": 3.22, "PBEsol": 3.04, "RPBE": 2.88}}, "segregation_energy_eV_negative_if_bound": {"r²SCAN": -3.0, "PBEsol": -2.78, "RPBE": -2.6}, "easiest_top_over_the_lowest_state_in_the_perfect_crystal_eV": {"r²SCAN": -1.04, "PBEsol": -1.04, "RPBE": -0.91}, "easiest_direction_less_the_perfect_crystal_eV": {"r²SCAN": 1.36, "PBEsol": 1.23, "RPBE": 1.2}, "with_the_segregation_energy_counted": {"about": "That difference plus the segregation energy is the change in the activation energy of the flux that this defect carries, while it's dilute and in equilibrium with the perfect crystal. A strongly bound one soon fills its sites, and then gains less. Another defect may carry more.", "easiest_direction_less_the_perfect_crystal_eV": {"r²SCAN": -1.64, "PBEsol": -1.55, "RPBE": -1.4}, "agreement": "The methods agree on the sign. In r²SCAN, PBEsol and RPBE that flux has a lower activation energy along the boundary. They span 0.24 eV, or 15% of the largest."}, "log10_rates": {"about": "The common logarithm of (kT/h) exp(−E/kT), per second, with that migration barrier as E. The prefactor is assumed, and entropies and correlation are left out, so it may be off by a few powers of ten. It's for a defect that is already there.", "at_100_C": {"easiest direction": {"r²SCAN": -13.4, "PBEsol": -10.6, "RPBE": -9.9, "spread": 3.5}}, "at_400_C": {"easiest direction": {"r²SCAN": -1.5, "PBEsol": 0.1, "RPBE": 0.5, "spread": 2.0}}}}, "structures": {"of": "Cu in place of Si, with one Si vacancy, at the boundary, relaxed in r²SCAN", "cell_A": [[8.0044, 6.1925, 0.0], [-8.0044, 6.1925, 0.0], [0.0, 0.0, 24.2458]], "boundary_at_z_A": 12.12, "symbols": "Mo Mo Mo Mo Mo Si Si Si Si Si Si Si Si Si Si Mo Mo Mo Mo Mo Mo Mo Mo Mo Mo Mo Mo Mo Mo Mo Mo Mo Mo Mo Mo Mo Mo Mo Mo Mo Mo Mo Mo Mo Mo Mo Mo Mo Mo Mo Mo Mo Mo Mo Mo Mo Mo Mo Mo Mo Mo Mo Mo Mo Mo Mo Mo Mo Mo Mo Si Si Si Si Si Si Si Si Si Si Si Si Si Si Si Si Si Si Si Si Si Si Si Si Si Si Si Si Si Si Si Si Si Si Si Si Si Si Si Si Si Si Si Si Si Si Si Si Si Si Si Si Si Si Si Si Si Si Si Si Si Si Si Si Si Si Si Si Si Si Si Si Si Si Si Si Si Si Si Si Si Si Si Si Si Si Si Si Si Si Si Si Si Si Si Si Si Si Si Si Si Si Si Si Si Si Si Si Cu", "lowest_form_A": [[-2.4, 10.54, 0.0], [0.8, 10.54, 0.0], [2.4, 4.34, 0.0], [4.0, 10.54, 0.0], [7.2, 10.54, 0.0], [-2.4, 6.36, 0.0], [-4.0, 8.53, 0.0], [0.8, 6.36, 0.0], [-0.8, 8.53, 0.0], [2.4, 0.17, 0.0], [0.8, 2.33, 0.0], [4.0, 6.36, 0.0], [2.4, 8.53, 0.0], [7.2, 6.36, 0.0], [5.6, 8.53, 0.0], [-2.37, 8.06, 2.02], [-0.78, 11.78, 4.05], [-3.99, 9.3, 6.07], [-3.99, 6.82, 8.09], [-2.41, 10.55, 10.13], [-2.42, 8.03, 12.12], [-2.42, 10.55, 14.12], [-4.01, 6.82, 16.16], [-0.81, 9.3, 18.17], [-0.82, 11.78, 20.2], [-2.44, 8.06, 22.22], [0.84, 8.06, 2.02], [2.42, 11.78, 4.05], [-0.79, 9.3, 6.08], [-0.79, 6.83, 8.1], [0.83, 10.55, 10.1], [0.83, 8.05, 12.12], [0.82, 10.55, 14.15], [-0.81, 6.83, 16.14], [2.39, 9.3, 18.18], [2.39, 11.78, 20.2], [0.76, 8.06, 22.22], [2.44, 1.86, 2.02], [4.02, 5.58, 4.05], [0.81, 3.1, 6.07], [0.81, 0.64, 8.1], [2.43, 4.36, 10.12], [2.42, 1.83, 12.12], [2.42, 4.36, 14.12], [0.79, 0.64, 16.15], [3.99, 3.1, 18.17], [3.99, 5.58, 20.2], [2.37, 1.86, 22.22], [4.04, 8.06, 2.02], [5.62, 11.78, 4.05], [2.42, 9.3, 6.07], [2.41, 6.82, 8.09], [4.01, 10.54, 10.13], [4.0, 8.07, 12.12], [4.0, 10.54, 14.12], [2.39, 6.82, 16.15], [5.59, 9.3, 18.17], [5.59, 11.78, 20.2], [3.97, 8.06, 22.22], [7.24, 8.06, 2.02], [8.82, 11.78, 4.05], [5.62, 9.3, 6.07], [5.61, 6.81, 8.09], [7.18, 10.55, 10.12], [7.18, 8.05, 12.12], [7.17, 10.55, 14.13], [5.59, 6.81, 16.15], [8.79, 9.3, 18.17], [8.79, 11.78, 20.2], [7.17, 8.06, 22.22], [-0.78, 10.11, 2.03], [-2.38, 12.19, 2.03], [-3.99, 7.63, 4.04], [-2.39, 9.72, 4.07], [-2.39, 11.35, 6.07], [-2.39, 7.24, 6.1], [-2.39, 8.88, 8.1], [-0.79, 10.95, 8.13], [-2.4, 6.41, 10.13], [-4.0, 8.48, 10.12], [-2.35, 12.27, 12.12], [-4.01, 8.48, 14.13], [-2.41, 6.41, 14.11], [-0.81, 10.95, 16.12], [-2.4, 8.88, 16.15], [-2.41, 7.24, 18.15], [-2.42, 11.35, 18.18], [-2.42, 9.72, 20.18], [-4.02, 7.63, 20.2], [-2.42, 12.19, 22.22], [-0.82, 10.11, 22.22], [2.42, 10.11, 2.03], [0.82, 12.19, 2.03], [-0.78, 7.64, 4.04], [0.82, 9.72, 4.07], [0.81, 11.36, 6.07], [0.81, 7.24, 6.1], [0.81, 8.87, 8.1], [2.41, 10.96, 8.12], [0.8, 6.36, 10.16], [-0.79, 8.53, 10.17], [0.77, 12.26, 12.12], [2.39, 10.07, 12.12], [-0.8, 8.53, 14.08], [0.79, 6.36, 14.08], [2.4, 10.96, 16.13], [0.79, 8.87, 16.15], [0.79, 7.24, 18.15], [0.79, 11.36, 18.18], [0.78, 9.72, 20.18], [-0.82, 7.63, 20.2], [0.78, 12.19, 22.22], [2.38, 10.11, 22.22], [4.02, 3.92, 2.03], [2.42, 6.0, 2.03], [0.82, 1.44, 4.04], [2.42, 3.53, 4.07], [2.41, 5.16, 6.07], [2.42, 1.05, 6.09], [2.4, 2.69, 8.1], [3.99, 4.75, 8.14], [2.4, 0.22, 10.13], [2.38, 6.08, 12.12], [3.98, 3.86, 12.12], [0.8, 2.36, 14.05], [2.39, 0.22, 14.12], [3.98, 4.75, 16.1], [2.38, 2.68, 16.14], [2.39, 1.05, 18.15], [2.39, 5.16, 18.18], [2.39, 3.52, 20.18], [0.79, 1.44, 20.2], [2.38, 6.0, 22.22], [3.98, 3.92, 22.22], [5.62, 10.11, 2.03], [4.02, 12.19, 2.03], [2.42, 7.63, 4.04], [4.02, 9.72, 4.07], [4.02, 11.35, 6.07], [4.01, 7.24, 6.09], [4.01, 8.87, 8.09], [5.62, 10.95, 8.14], [4.01, 6.4, 10.13], [2.4, 8.48, 10.11], [3.99, 12.27, 12.12], [5.62, 10.06, 12.12], [2.39, 8.48, 14.14], [4.0, 6.4, 14.11], [5.61, 10.95, 16.11], [3.99, 8.87, 16.16], [3.99, 7.24, 18.15], [3.99, 11.35, 18.18], [3.99, 9.72, 20.18], [2.39, 7.63, 20.2], [3.98, 12.19, 22.22], [5.59, 10.11, 22.22], [8.82, 10.11, 2.03], [7.22, 12.19, 2.03], [5.62, 7.63, 4.04], [7.22, 9.72, 4.07], [7.22, 11.35, 6.07], [7.22, 7.24, 6.1], [7.22, 8.88, 8.1], [8.81, 10.94, 8.14], [7.22, 6.4, 10.14], [5.61, 8.48, 10.11], [7.23, 12.28, 12.12], [8.81, 8.55, 10.2], [5.6, 8.48, 14.13], [7.21, 6.4, 14.11], [8.8, 10.94, 16.11], [7.2, 8.88, 16.14], [7.19, 7.24, 18.15], [7.19, 11.35, 18.18], [7.19, 9.72, 20.18], [5.59, 7.63, 20.2], [7.19, 12.19, 22.22], [8.79, 10.11, 22.22], [-0.79, 10.19, 12.12]], "top_of_the_easiest_route_A": [[-2.4, 10.54, 0.0], [0.8, 10.54, 0.0], [2.4, 4.34, 0.0], [4.0, 10.54, 0.0], [7.2, 10.54, 0.0], [-2.4, 6.36, 0.0], [-4.0, 8.53, 0.0], [0.8, 6.36, 0.0], [-0.8, 8.53, 0.0], [2.4, 0.17, 0.0], [0.8, 2.33, 0.0], [4.0, 6.36, 0.0], [2.4, 8.53, 0.0], [7.2, 6.36, 0.0], [5.6, 8.53, 0.0], [-2.38, 8.05, 2.02], [-0.79, 11.77, 4.04], [-4.0, 9.3, 6.07], [-3.99, 6.83, 8.08], [-2.38, 10.5, 10.14], [-2.41, 8.07, 12.13], [-2.41, 10.51, 14.11], [-4.01, 6.83, 16.17], [-0.81, 9.3, 18.18], [-0.81, 11.78, 20.2], [-2.42, 8.06, 22.22], [0.82, 8.05, 2.02], [2.41, 11.78, 4.04], [-0.79, 9.29, 6.06], [-0.8, 6.83, 8.08], [0.79, 10.56, 10.12], [0.79, 8.09, 12.13], [0.79, 10.55, 14.13], [-0.81, 6.83, 16.16], [2.39, 9.3, 18.18], [2.39, 11.78, 20.2], [0.78, 8.06, 22.22], [2.42, 1.86, 2.02], [4.01, 5.58, 4.03], [0.8, 3.1, 6.06], [0.81, 0.62, 8.09], [2.37, 4.3, 10.12], [2.41, 1.88, 12.13], [2.4, 4.35, 14.13], [0.79, 0.63, 16.16], [3.99, 3.11, 18.18], [3.99, 5.59, 20.2], [2.38, 1.86, 22.22], [4.02, 8.05, 2.02], [5.61, 11.78, 4.04], [2.42, 9.3, 6.07], [2.39, 6.83, 8.06], [3.95, 10.62, 10.14], [3.92, 8.18, 12.2], [4.0, 10.57, 14.14], [2.39, 6.83, 16.16], [5.59, 9.3, 18.18], [5.59, 11.78, 20.2], [3.98, 8.06, 22.22], [7.23, 8.05, 2.01], [8.81, 11.77, 4.04], [5.61, 9.3, 6.06], [5.63, 6.79, 8.02], [7.26, 10.63, 10.13], [7.27, 8.13, 12.15], [7.19, 10.57, 14.13], [5.59, 6.82, 16.16], [8.8, 9.3, 18.18], [8.79, 11.78, 20.2], [7.18, 8.06, 22.22], [-0.79, 10.11, 2.03], [-2.39, 12.19, 2.02], [-3.99, 7.63, 4.04], [-2.39, 9.72, 4.07], [-2.4, 11.34, 6.06], [-2.39, 7.24, 6.09], [-2.4, 8.9, 8.09], [-0.8, 10.95, 8.11], [-2.4, 6.42, 10.12], [-4.01, 8.5, 10.11], [-0.78, 10.11, 12.12], [-4.02, 8.49, 14.12], [-2.4, 6.41, 14.12], [-0.81, 10.97, 16.13], [-2.41, 8.88, 16.16], [-2.41, 7.25, 18.16], [-2.41, 11.36, 18.18], [-2.41, 9.72, 20.18], [-4.01, 7.64, 20.21], [-2.41, 12.19, 22.22], [-0.81, 10.12, 22.22], [2.41, 10.11, 2.03], [0.81, 12.19, 2.03], [-0.79, 7.63, 4.04], [0.82, 9.72, 4.07], [0.81, 11.35, 6.06], [0.82, 7.23, 6.1], [0.81, 8.88, 8.09], [2.41, 10.96, 8.1], [0.85, 6.41, 10.11], [-0.8, 8.49, 10.11], [0.78, 12.29, 12.12], [2.38, 10.1, 12.13], [-0.8, 8.48, 14.13], [0.81, 6.4, 14.1], [2.4, 10.97, 16.14], [0.79, 8.88, 16.17], [0.79, 7.24, 18.16], [0.79, 11.36, 18.19], [0.79, 9.72, 20.18], [-0.81, 7.64, 20.21], [0.79, 12.19, 22.22], [2.39, 10.12, 22.22], [4.01, 3.92, 2.03], [2.41, 5.99, 2.03], [0.81, 1.44, 4.04], [2.41, 3.52, 4.07], [2.42, 5.16, 6.07], [2.41, 1.05, 6.09], [2.4, 2.69, 8.09], [3.99, 4.8, 8.18], [2.41, 0.23, 10.11], [0.76, 2.32, 10.09], [2.48, 6.11, 12.05], [3.98, 3.96, 12.1], [0.78, 2.29, 14.13], [2.4, 0.22, 14.13], [4.0, 4.77, 16.13], [2.39, 2.69, 16.16], [2.39, 1.05, 18.16], [2.39, 5.16, 18.18], [2.39, 3.53, 20.18], [0.79, 1.45, 20.21], [2.39, 6.0, 22.22], [3.99, 3.92, 22.22], [5.61, 10.11, 2.03], [4.01, 12.19, 2.03], [2.41, 7.63, 4.04], [4.01, 9.72, 4.07], [4.02, 11.35, 6.07], [4.01, 7.24, 6.09], [4.07, 8.85, 8.14], [5.61, 10.92, 8.15], [2.45, 8.48, 10.11], [4.0, 12.28, 12.12], [5.61, 10.0, 12.02], [2.38, 8.49, 14.16], [4.01, 6.42, 14.1], [5.6, 10.96, 16.13], [4.0, 8.88, 16.16], [3.99, 7.25, 18.16], [3.99, 11.36, 18.19], [3.99, 9.72, 20.19], [2.39, 7.64, 20.21], [3.99, 12.19, 22.22], [5.59, 10.12, 22.22], [8.82, 10.11, 2.03], [7.22, 12.19, 2.03], [5.61, 7.63, 4.04], [7.22, 9.72, 4.07], [7.21, 11.35, 6.07], [7.23, 7.25, 6.08], [7.15, 8.86, 8.14], [8.81, 10.96, 8.1], [7.19, 6.47, 10.12], [4.77, 7.15, 10.2], [7.21, 12.29, 12.11], [8.8, 10.08, 12.13], [5.6, 8.48, 14.1], [7.16, 6.42, 14.09], [8.79, 10.97, 16.13], [7.19, 8.88, 16.16], [7.19, 7.25, 18.16], [7.19, 11.36, 18.19], [7.19, 9.72, 20.18], [5.59, 7.64, 20.21], [7.19, 12.19, 22.22], [8.79, 10.11, 22.22], [-2.42, 12.27, 12.15]]}, "run_times": ["search for forms and paths on the learned potential PET-MAD (179 atoms): 756 s on 16 vCPUs (Intel Xeon).", "force constants on the learned potential PET-MAD, from which DFT's optimiser starts, 7 runs (179 atoms): 50 to 531 s each on 8 vCPUs (AMD EPYC, Intel Xeon).", "r²SCAN relaxations of forms, paths and saddles in the DFT code, 7 runs (179 atoms): 14 to 173 s each on one H100.", "search for forms and paths on the learned potential PET-MAD, 10 runs (80 to 179 atoms): 2 to 537 s each on 8 vCPUs (AMD EPYC, Intel Xeon).", "r²SCAN single point, with a search for lower electronic states, in the DFT code, 12 runs (179 to 432 atoms): 34 to 106 s each on one H100.", "PBEsol stresses of the perfect crystal, for its lattice, in the DFT code (3 atoms): 20 s on 16 vCPUs (AMD EPYC).", "PBEsol single point, with a search for lower electronic states, in the DFT code, 7 runs (179 to 432 atoms): 18 to 31 s each on one H100.", "RPBE stresses of the perfect crystal, for its lattice, in the DFT code (3 atoms): 19 s on 16 vCPUs (AMD EPYC).", "RPBE single point, with a search for lower electronic states, in the DFT code, 7 runs (179 to 432 atoms): 21 to 39 s each on one H100.", "r²SCAN single point, with a search for lower electronic states, in the DFT code (180 atoms): 566 s on 16 vCPUs (AMD EPYC).", "r²SCAN relaxations of forms, paths and saddles in the DFT code, 7 runs (80 atoms): 67 to 539 s each on 8 vCPUs (AMD EPYC 9755).", "r²SCAN single point, with a search for lower electronic states, in the DFT code, 8 runs (80 to 81 atoms): 231 to 558 s each on 8 vCPUs (AMD EPYC, AMD EPYC 9755).", "PBEsol single point, with a search for lower electronic states, in the DFT code, 4 runs (80 to 81 atoms): 138 to 176 s each on 8 vCPUs (AMD EPYC, AMD EPYC 9755).", "RPBE single point, with a search for lower electronic states, in the DFT code, 4 runs (80 to 81 atoms): 97 to 242 s each on 8 vCPUs (AMD EPYC, AMD EPYC 9755, Intel Xeon).", "r²SCAN relaxation (80 atoms): 80 s on 8 vCPUs (AMD EPYC 9755).", "rev-vdW-DF2 stresses of the perfect crystal, for its lattice, in the DFT code (3 atoms): 36 s on 16 vCPUs (Intel Xeon).", "rev-vdW-DF2 single point, with a search for lower electronic states, in the DFT code, 2 runs (80 to 81 atoms): 126 to 254 s each on 8 vCPUs (AMD EPYC, AMD EPYC 9755).", "r²SCAN relaxation (431 atoms): 24 s on one H100.", "rev-vdW-DF2 single point, with a search for lower electronic states, in the DFT code, 2 runs (431 to 432 atoms): 31 to 35 s each on one H100."]}